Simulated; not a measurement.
{"material": "amorphous As₂₁Sb₁₆Se₅₀Te₁₃", "nominal_atomic_percent": {"As": 21.0, "Sb": 16.0, "Se": 50.0, "Te": 13.0}, "how_its_cells_were_made": "A learned potential (a NEP) cooled 6 melts of about 100 atoms (starting temperature 1200 K) at 0.7 K/ps, under 0.3 GPa, and another, PET-MAD, annealed them. VASP, in r²SCAN+rVV10 without spin, then relaxed each glass's atoms and volume at 0 K. The melts were cooled under a load, which was chosen to bring six trial glasses near their measured densities. So fast a quench leaves more disorder than a real glass has, and the composition may really crystallise or unmix.", "cell": "Number 1 of 6. One cell's values scatter about the glass's.", "atoms_in_the_cell": {"As": 20, "Sb": 16, "Se": 49, "Te": 13}, "structure": {"method": "A learned potential's quench, last relaxed in r²SCAN+rVV10 by our DFT code.", "cubic_cell_side_angstrom": 14.331, "positions_angstrom": {"As": [[4.47, 2.9, 9.42], [3.32, 5.34, 4.4], [13.67, 12.62, 3.74], [10.16, 7.13, 1.79], [3.03, 6.89, 2.49], [8.21, 8.15, 7.6], [12.08, 6.92, 3.4], [6.88, 6.37, 11.87], [13.83, 13.41, 10.76], [10.1, 8.55, 6.03], [1.85, 10.75, 0.4], [13.35, 11.08, 9.8], [2.39, 0.03, 3.63], [10.61, 2.66, 3.42], [10.23, 12.77, 10.73], [6.76, 0.95, 7.31], [3.58, 7.2, 10.64], [7.47, 12.72, 3.44], [2.12, 1.59, 0.23], [11.95, 4.4, 13.28]], "Sb": [[14.3, 3.85, 2.76], [13.22, 13.9, 7.14], [8.96, 12.32, 7.3], [9.28, 4.02, 10.04], [1.31, 10.77, 6.94], [4.04, 10.21, 12.06], [14.28, 5.48, 8.86], [4.74, 9.3, 8.0], [7.72, 1.73, 1.55], [7.19, 0.33, 12.0], [6.91, 5.68, 2.94], [13.1, 9.68, 1.11], [8.09, 9.92, 10.69], [6.51, 10.09, 1.41], [5.12, 2.03, 5.45], [10.3, 5.23, 6.22]], "Se": [[8.59, 11.62, 1.61], [8.86, 3.45, 4.85], [0.86, 9.66, 9.35], [5.15, 6.7, 1.35], [11.22, 3.96, 8.3], [5.62, 11.15, 3.58], [5.05, 0.6, 8.99], [12.67, 7.5, 11.54], [1.7, 12.03, 3.97], [7.9, 5.77, 7.19], [5.95, 0.05, 2.42], [1.16, 13.2, 8.13], [10.6, 9.07, 0.48], [0.95, 5.35, 4.73], [3.69, 1.51, 12.85], [12.41, 3.47, 4.74], [8.74, 11.82, 12.41], [8.38, 7.84, 3.28], [1.56, 11.17, 12.4], [3.29, 12.62, 0.97], [9.02, 0.46, 10.15], [9.83, 10.87, 5.31], [3.08, 0.48, 5.88], [3.47, 9.02, 0.01], [12.27, 11.46, 7.67], [6.61, 13.06, 6.42], [11.93, 13.24, 12.37], [11.0, 2.88, 11.67], [12.46, 0.5, 9.41], [6.9, 2.99, 11.91], [6.84, 8.69, 12.68], [4.56, 3.84, 7.2], [14.3, 0.62, 3.65], [8.94, 0.59, 13.97], [10.11, 0.23, 6.48], [9.19, 6.42, 11.1], [3.78, 11.51, 7.14], [6.59, 9.15, 6.18], [6.21, 11.22, 9.64], [12.89, 9.15, 3.64], [2.06, 4.07, 0.65], [13.32, 6.01, 1.55], [13.46, 6.99, 6.85], [5.79, 6.58, 9.72], [0.06, 1.28, 13.23], [3.43, 5.7, 12.41], [2.54, 6.12, 8.67], [3.24, 8.92, 3.76], [13.1, 12.3, 1.4]], "Te": [[11.53, 8.07, 8.19], [3.64, 3.24, 2.7], [10.57, 0.01, 3.96], [5.32, 12.2, 13.87], [1.86, 2.26, 9.83], [8.22, 4.97, 0.54], [12.03, 9.89, 11.91], [2.78, 7.9, 6.16], [0.84, 7.16, 12.51], [5.81, 3.28, 14.21], [12.54, 2.23, 0.4], [0.8, 3.15, 7.48], [0.17, 4.47, 12.36]]}}, "density": {"method": "The volume that VASP's r²SCAN+rVV10 gave after the learned potential's quench.", "known_error": "It was about 4% under the measured density in 32 chalcogenide glasses and films.", "g_per_cm3": 5.06}, "thermal_conductivity": {"method": "Calculated by the harmonic theory of Allen and Feldman, in r²SCAN+rVV10 without spin, by our plane-wave PAW DFT code. That relaxed the cell's atoms again at its volume, to 0.003 eV/Å, and found its force constants by perturbation theory, at 300 eV and Γ. They were interpolated to 4×4×4 wavevectors, with the long-ranged forces of the Born charges. A mode's diffusivity sums its couplings to the others by the heat flux, and we gave that sum's delta function a Gaussian's standard deviation of 0.34 meV, which is four spacings of the lower half of the modes. The modes have Bose–Einstein statistics, and the structure is frozen at every temperature. Anharmonicity, the long free paths of sound waves, any electrons' heat and a film's interfaces are left out.", "known_error": "It usually reads low, and it failed its check on changes. For about 35 chalcogenide glasses and films at room temperature, it gave a median of about 0.75 of the measured value, and 0.6 to 1.15 for eight in ten. Most bulk selenides read about 0.7, as did Ge₂Sb₂Te₅, the best-measured film, while one laboratory's films and two Te-rich glasses mostly read high. It followed the changes among bulk Ge–Ga–Se glasses, but among like tellurides it did worse than assuming none. Other temperatures are unchecked, and many such glasses soften or crystallise below 600 K.", "at_300_k_w_per_m_k": 0.151, "along_x_y_and_z_at_300_k_w_per_m_k": [0.167, 0.148, 0.138], "by_temperature_w_per_m_k": {"100 K": 0.138, "150 K": 0.146, "200 K": 0.149, "250 K": 0.15, "300 K": 0.151, "400 K": 0.152, "500 K": 0.152, "600 K": 0.152}}, "run_times": ["r²SCAN+rVV10 relaxation, perturbation theory with a field and Allen–Feldman sums in our DFT code (98 atoms): 1,024 s on 16 vCPUs (AMD EPYC)."]}